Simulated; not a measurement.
{"formula": "FeRhAl2", "space_group": "P4/mmm", "property": "Bader charges", "method": {"name": "r²SCAN, with Bader's analysis of the density", "program": "our DFT code", "known_error": "In our tests on over 100 crystals, our DFT code's and VASP's mean charges of an element differed by 0.01 e in the median, and by about 0.3 e at most, in perchlorates, where our DFT code's match a calculation with all the electrons."}, "notes": ["A Bader charge is not an oxidation state: in a salt it's usually smaller, and in an alloy it also counts how the atoms share the space.", "Our own script averages the atoms' charges, and gives any maximum of the density on a bond between two like atoms of a non-metal or metalloid to those atoms.", "Electrons between the atoms, as in an electride, count as an atom's unless the density has a maximum there.", "The remaining notes are on the crystal's structure and ground state.", "r²SCAN puts the magnetic metals Cr, Fe and Co too low in energy beside many of their compounds, so one that has been made can seem unstable, most of all where that element is among its competing phases.", "r²SCAN can give a metal moments that are too large, or that the real one lacks, and can choose the wrong order."], "values": {"mean_charges_e": {"Fe": -1.3, "Rh": -2.27, "Al": 1.78}, "mean_basin_volumes_Å3": {"Fe": 17.5, "Rh": 21.8, "Al": 6.2}}, "structure": {"cell": {"a": 2.884, "c": 6.221}, "sites": [["Fe", "1a", 0, 0, 0], ["Rh", "1b", 0, 0, 0.5], ["Al", "2h", 0.5, 0.5, 0.2508]], "relaxed_in": "r²SCAN", "starting_structure": "a calculated one from the Alexandria database"}, "ground_state": {"method": "r²SCAN", "program": "our DFT code", "energy_above_hull_meV_per_atom": 35, "magnetic_order": "antiferromagnetic"}, "run_times": {"this_property": ["Our DFT code, r²SCAN single point with Bader charges (8 atoms, 810 k-points, spin-polarised): 35 s on 4 vCPUs (AMD EPYC)."]}}